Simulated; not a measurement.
{"formula": "NiPd3Si4", "space_group": "P2_1/m", "property": "dilute substitutional solute", "of": {"solute": "Ga"}, "method": {"name": "r²SCAN supercell, relaxed in a fixed cell and corrected for its strain", "program": "dft", "known_error": "In pure non-magnetic metals, plain r²SCAN missed 22 measured heats of solution by 0.13 eV on average and up to 0.5, 32 changes of volume by 0.6 Å³ and up to 3.8, with transition metals' the worst, and 18 bindings with a vacancy by 0.07 eV and up to 0.2, and all three heats at saturation were 0.3 to 0.7 eV too high; no compound was checked."}, "notes": ["One atom of Ga took the place of one of Si or Ni or Pd in a supercell of 96 atoms that repeats every 10.9 Å, and the atoms were relaxed in the fixed cell. Each of eight unlike sites was calculated.", "No site between the atoms was calculated. Each relaxation kept its starting symmetry, so a lower form with less would have been missed. Zero-point motion and the entropy of vibrations are left out.", "An element's sites are numbered in the order in which the structure lists them."], "structure": {"cell": {"a": 5.471, "b": 3.431, "c": 12.009, "beta": 90.19}, "sites": [["Ni", "2e", 0.0029, 0.25, 0.1501], ["Pd", "2e", 0.0065, 0.25, 0.6601], ["Pd", "2e", 0.501, 0.25, 0.0936], ["Pd", "2e", 0.5048, 0.25, 0.5995], ["Si", "2e", 0.1565, 0.25, 0.9619], ["Si", "2e", 0.1767, 0.25, 0.463], ["Si", "2e", 0.6821, 0.25, 0.2787], ["Si", "2e", 0.6971, 0.25, 0.7975]], "relaxed_in": "r²SCAN", "starting_structure": "an ordered model of a disordered alloy, made by putting other elements into a structure from the Materials Project or the Crystallography Open Database and relaxing it with the learned potential PET-OMat"}, "values": {"replaces": "Si", "site": ["Si", "2e", 0.1767, 0.25, 0.463], "heat_of_solution_from_its_element_eV": -0.44, "chemical_potential_of_the_replaced_atom_for_that_heat_from_its_element_eV": 0.0, "heat_of_solution_at_saturation_eV": -0.15, "change_of_volume_Å3_per_solute_atom": 1.1}, "ground_state": {"method": "r²SCAN", "program": "dft", "energy_above_hull_meV_per_atom": 37, "magnetic_order": "none"}, "notes_on_the_results": {"notes": ["Its heat of solution on Si2 is −0.44 eV, counted from α-Ga (space group Cmce), so dissolving it gives off heat. That is for the growth of the host that favours the solute most, with a chemical potential, counted from the element at 0 K, of 0.00 eV for Si, in equilibrium with solid NiSi₂ from the Materials Project and solid Pd₂Si from the Materials Project. It would be −0.33 eV on Si3, −0.31 eV on Si4, −0.18 eV on Si1, 1.26 eV on Ni, 1.45 eV on Pd2, 1.47 eV on Pd1 and 1.58 eV on Pd3, in the growth that favours each. At saturation the heat on Si2 is −0.15 eV, with chemical potentials, counted from the elements at 0 K, of −0.29 eV for Ga and 0.00 eV for Si, in equilibrium with solid NiSi₂ from the Materials Project, solid Pd₂Si from the Materials Project and solid PdGa from the Materials Project. With little or no cost even then, it may dissolve far beyond the dilute limit, or form a compound that isn't listed. The host lies 37 meV per atom above its competing phases, which set the chemical potentials. Its own atoms' are on average that much higher, and one element's may be several times that, which would shift the heats.", "Relaxing moves the nearest atoms: 6 Pd by 0.06 Å outwards on average; 2 Si by under 0.01 Å on average. By the cell's stress and the host's bulk modulus, each atom of Ga would swell the crystal by 1.1 Å³, or 8% of a mean atom's volume. No moment was put on the solute."]}, "run_times": {"this_property": ["Choice of a supercell: 2 s on 16 vCPUs (AMD EPYC).", "r²SCAN single point, 19 runs: from 22 s (16 atoms, 648 k-points) to 8.0 min (96 atoms, 108 k-points) on 16 vCPUs, summing to 68 min.", "r²SCAN relaxation in a fixed cell, 16 runs (96 atoms, 12 k-points): from 71 s (4 steps) to 2.6 min (6 steps) on 16 vCPUs (AMD EPYC), summing to 27 min.", "Together these used 25 vCPU-hours.", "Its runs, timed or not, include those on the perfect crystal, but not any shared ones behind its elements' energies and its competing phases."]}}